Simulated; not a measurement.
{"formula": "MgP2O6", "space_group": "C2/c", "property": "quasiparticle band gap", "method": {"name": "G₀W₀ from r²SCAN, without phonons or spin–orbit coupling", "program": "dft", "known_error": "In our tests on 11 crystals to which it gave over 7 eV, G₀W₀ from r²SCAN missed the measured band gap by 0.45 eV on average and by up to 0.9, and was too wide in all five oxides and too narrow in three of four fluorides."}, "notes": ["Excitons absorb light below this gap: by some tens of meV in a covalent semiconductor, by up to several tenths of an eV in an oxide, and by 1 to 4 eV where molecular ions or separate groups, such as NO₂⁻ or VO₄³⁻, hold them.", "The DFT code gives the quasiparticle levels, and our own scripts extrapolate them in plane waves and k-points and interpolate them onto a denser mesh of k-points.", "The remaining notes are on the crystal's structure and ground state.", "A crystal with this formula and space group has been made, but this one began from another, predicted structure, and needn't have the same arrangement of atoms."], "caution": "Some of these results are doubtful; see the notes after them.", "structure": {"cell": {"a": 9.679, "b": 8.827, "c": 4.992, "beta": 107.96}, "sites": [["Mg", "4e", 0, 0.11, 0.25], ["P", "8f", 0.2122, 0.4101, 0.2402], ["O", "8f", 0.1255, 0.0714, 0.6592], ["O", "8f", 0.1484, 0.2564, 0.199], ["O", "8f", 0.1465, 0.4983, 0.454]], "relaxed_in": "r²SCAN", "starting_structure": "a calculated one from the Alexandria database"}, "values": {"band_gap_eV": 9.8, "gap_type": "direct, or nearly so", "valence_top_at": "Γ", "conduction_bottom_at": "Γ", "least_direct_gap_eV": 9.8, "numerical_error_eV": 0.08, "quasiparticle_weight_at_valence_top": 0.82, "quasiparticle_weight_at_conduction_bottom": 0.87, "gap_between_the_same_states_in_r²SCAN_eV": 6.7, "gap_between_the_same_states_with_bare_exchange_eV": 17.1}, "ground_state": {"method": "r²SCAN", "program": "dft", "energy_above_hull_meV_per_atom": 0, "band_gap_eV": 6.7, "magnetic_order": "none"}, "notes_on_the_results": {"notes": ["Other k-points, in another valley or along a flat band, lie so near an edge in energy that whether the gap is direct is too close to tell.", "On 32 k-points, with the screening and the empty bands cut off at 100 eV, G₀W₀'s gap is an unconverged 9.28 eV. Extrapolating the mesh, from 16 and 32 points, changes that by −0.01 eV. Extrapolating the basis, by runs with harder PAW files and cutoffs of up to 260 eV on a coarser mesh, and by a remainder that is fitted to higher cutoffs in small cells, changes it by +0.53 eV. The numerical error is about ±0.08 eV, mostly from the basis."]}, "run_times": {"this_property": ["G₀W₀@r²SCAN quasiparticle energies with their ground state, 4 runs (18 atoms): from 40 s (4 k-points, 517 bands, 100 eV screening cutoff) to 5.1 min (4 k-points, 1,032 bands, 165 eV screening cutoff) on 4 vCPUs, summing to 9.2 min.", "G₀W₀@r²SCAN quasiparticle energies with their ground state, 2 runs (18 atoms): 2.5 min (32 k-points, 517 bands, 100 eV screening cutoff) and 11 min (4 k-points, 1,987 bands, 260 eV screening cutoff) on 16 vCPUs.", "r²SCAN single point with band energies (18 atoms, 48 k-points, bands at 9 k-points): 11 s on 4 vCPUs (Intel Xeon).", "Together these used 4.4 vCPU-hours."]}}